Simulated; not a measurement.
{"formula": "BiInNbO6", "space_group": "P4_2nm", "property": "lattice thermal conductivity", "of": {"temperature_K": 300}, "method": {"name": "harmonic phonons by finite displacements in r²SCAN", "program": "Our DFT code for the forces and phonopy 4.13 for the interpolation, with our own scripts for the force constants and sums", "known_error": "In our tests of r²SCAN, 11 of 136 crystals with a measured structure had an imaginary mode, and in 7 crystals whose lowest mode was at 20i to 73i cm⁻¹, VASP's lay within 9 cm⁻¹ of it."}, "notes": ["The electrons are smeared by 0.15 eV, which weakens any anomaly that comes from the Fermi surface.", "In a metal an imaginary mode can depend on the functional: in our test on a compound without moments, one of about 70i cm⁻¹ in r²SCAN was a real 75 in PBEsol.", "The k-points can move a metal's low modes far: in our tests a denser mesh raised one by half in one metal, and made a large imaginary one real in another.", "The vibrations are calculated without spin–orbit coupling, which can shift them with such heavy atoms."], "caution": "Some of these results are doubtful; see the notes after them.", "values": {"conductivity_W_per_m_K": null}, "structure": {"cell": {"a": 4.883, "c": 10.002}, "sites": [["Bi", "2a", 0, 0, 0], ["In", "2a", 0, 0, 0.3271], ["Nb", "2a", 0, 0, 0.6675], ["O", "4c", 0.1819, 0.1819, 0.5028], ["O", "4c", 0.192, 0.192, 0.8079], ["O", "4c", 0.2094, 0.2094, 0.1639]], "relaxed_in": "r²SCAN", "starting_structure": "a calculated one from the Alexandria database"}, "ground_state": {"method": "r²SCAN", "program": "our DFT code", "energy_above_hull_meV_per_atom": 101, "magnetic_order": "none"}, "notes_on_the_results": {"notes": ["No conductivity was calculated, since the Boltzmann equation needs every phonon to be real.", "The imaginary modes weren't calculated again with more k-points, although too few can make one where the bands are steep.", "There are imaginary modes at 5 of the 6 wavevectors that were calculated. The lowest calculated mode is 445i cm⁻¹ at X. It has 92% of its kinetic energy on O. O moves furthest. So the crystal, as calculated, would distort at 0 K.", "The remaining notes are on the crystal's structure and ground state.", "By the formula's charges, its Bi has a partly filled s shell, so in the real crystal those ions may split into two valences and open a gap. In our tests BaBiO₃, SrBiO₃ and BiO₂ were metals with one Bi site, but had gaps in lower forms with two."]}, "run_times": {"this_property": ["Our DFT code, r²SCAN single point (18 atoms, 256 k-points): 36 s on 4 vCPUs (AMD EPYC).", "Our DFT code, r²SCAN single point, 73 runs: from 20 s (18 atoms, 256 k-points) to 3.1 min (36 atoms, 128 k-points) on 16 vCPUs, summing to 64 min.", "phonopy, phonon spectrum and thermal properties from given force constants (18 atoms): 2 s on 4 vCPUs (AMD EPYC).", "phonopy, phonon density of states from given force constants (18 atoms): 2 s on 4 vCPUs (AMD EPYC).", "Together these used 17 vCPU-hours."]}}